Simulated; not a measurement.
{"property": "formation energy and charge levels of a defect in a 2D semiconductor or insulator", "host": "monolayer PtS₂ (1T)", "formula": "PtS2", "defect": "an adatom of Al", "symbol": "Al_ad", "series": ["Adatoms on monolayer PtS₂, with what is put in changing", "Monolayers with Al as an adatom, with the host changing"], "method": "Plane-wave PAW DFT in our DFT code, on a free-standing monolayer that repeats only in its plane, with no symmetry and no vibrations. r²SCAN+rVV10 made 107 rough relaxations in a cell of 36 sites at one k-point, from different sites, remade bonds, random moves and net spins, and from the lowest neutral shapes among 120 relaxations in the learned potential PET-MAD and in another. r²SCAN+rVV10 relaxed the lowest few at each charge in the main cell of 75 sites at Γ, and HSE06, which has no dispersion here, relaxed the lowest few of those, and each charge's shape at the next. r²SCAN+rVV10 also tried HSE06's lowest. rev-vdW-DF2 relaxed only r²SCAN+rVV10's lowest, or failing that HSE06's. Each of these three functionals has its own lattice, which is held. Forces were brought under 0.025 eV/Å. The charges from −2 to +2 were tried. The screened hybrid is a single point on HSE06's structure. It is r²SCAN with a share of exact exchange that follows the sheet's calculated screening, from 7% at short range to 100% at long range. Spin–orbit coupling is only in the values that name it, which are single points with any moment along the normal. Each listed charge's lowest state in the main cell was tested by our DFT code's search for lower electronic states. A charged cell is corrected to a lone defect by our own form of the dielectric-slab correction (after Komsa and others, Phys. Rev. X 4, 031044), with r²SCAN+rVV10's static polarisabilities and the far atoms' potentials. The large cell has 192 sites. VASP 6.6.1 repeated r²SCAN+rVV10's structures as single points.", "lab_check_and_known_error": "This kind missed its lab check for levels, sites and ionisation energies, and passed it for the type of doping. The levels were measured by tunnelling in Mo and W dichalcogenides on substrates, while these sheets are free, and are themselves uncertain by 0.1 to 0.35 eV. With spin–orbit shifts added, HSE06's one-electron levels missed 21 measured depths by 0.30 eV on average (14% of the gap, against a mark of 10%), mostly by being shallower, and ordered 87% of clearly different pairs rightly. Its charge transition levels missed 12 by 0.29 eV (15%), the screened hybrid's by 0.27 (14%), and both ordered only 55% rightly. HSE06 had the measured type of doping in 24 of 26 cases, and the site, shape or spin in 10 of 14, some of them measured on thicker crystals, and two hosts' ionisation energies missed by 3% on average. Before doubtful measurements were set aside those were 25 of 29, 10 of 15 and, for three hosts, 6%. No formation energy was checked against a measurement. In r²SCAN+rVV10, and mostly in Mo and W dichalcogenides, a cell about twice as large moved formation energies and levels by 0.02 eV on average (under 1% of the mean energy or gap), though a shallow carrier's can move by 0.2. In that functional VASP repeated 49 formation energies to 0.02 eV on average (0.7% of their mean size), and 99 levels to under 0.01 eV (0.3% of the gap). In 59 cases from across this kind, a search with three times the starts found an HSE06 state that was over 0.1 eV lower (4% of a typical gap) at 10 of 195 charges, by up to 0.85 eV, though at none in a Mo or W dichalcogenide.", "definitions": "A defect counts as named while its guests stay near their sites and no other atom leaves its own by most of a bond. Other defects of the same atoms, such as swaps, weren't searched in full. Charge transition levels are thermodynamic, between the lowest shapes and spins found at each charge, and include the weakly screened energy of charging a sheet in vacuum. Of the band gaps, only the screened hybrid's and G₀W₀'s have that energy too, so a level just beyond another method's edge (a negative depth) can be inside a free sheet's gap. The screened hybrid's depths can be a few tenths of an eV too large, as its gap is mostly wider than G₀W₀'s and lacks spin–orbit coupling. A substrate or a dielectric would narrow the gap, and make donors and acceptors shallower. A carrier spreads over the cell if its mean weight on the outer half of the atoms is over 60% of that on all. A charge that is only such a carrier isn't counted, and a method that doesn't hold a charge has no value for its levels. A defect that is positive at mid-gap acts as a donor, and one that is negative as an acceptor, while a neutral one may still be a deep trap. There two charges are given where a level lies within 0.1 eV, and a neutral defect's spread carrier counts as given up. The screening length is 2π times the in-plane polarisability. One-electron levels are Kohn–Sham eigenvalues above that method's valence band, aligned by the far atoms with no charge correction. They're among the ten bands on either side of the last filled one, less those that spread over the cell. Without spin or spin–orbit coupling each holds two electrons. HSE06's solid reservoirs have r²SCAN+rVV10's cells, which are scaled to its own minimum unless they hold layers, chains or molecules. In a limit that is rich in one of the host's elements, the monolayer sets the other's, and no further compound is considered. A method in which the monolayer is unstable against its elements has no such limits. Heights count from the bent sheet, and nearest atoms are in Å from the defect's middle, with z along the normal. Moments are Hirshfeld's. A small v is a vacancy.", "notes": ["HSE06 suits metals poorly, so its formation energies that rest on metallic Pt are less sure, though the levels don't rest on that. In HSE06, r²SCAN+rVV10 and rev-vdW-DF2 that metal has a cohesion of about 4.9, 6.1 and 5.9 eV an atom.", "In HSE06 and r²SCAN+rVV10 neutral Al_ad is metastable, since the same atoms are lower as another defect, which is described at the end. No barrier between them was calculated, and no other neutral value is of that form.", "At the charge -1, r²SCAN+rVV10's lowest state has its carrier too far from the defect to count, and the one that would count has another shape than HSE06's, so that method's values and those of the runs that start from it are left out.", "At the charge -2, r²SCAN+rVV10 didn't hold a further electron at the defect, though a run held it with the same atoms as another defect."], "host_values": {"lattice_constants_Å": {"HSE06": [3.525], "r²SCAN+rVV10": [3.524], "rev-vdW-DF2": [3.551]}, "bonds_in_HSE06_Å": {"Pt–S": [2.38]}, "band_gap_eV": {"HSE06": 2.69, "screened hybrid": 3.16, "r²SCAN+rVV10": 2.06, "rev-vdW-DF2": 1.76, "r²SCAN+rVV10 with spin–orbit coupling": 2.02, "G₀W₀ from r²SCAN, on HSE06's structure": 3.03}, "valence_band_from_the_vacuum_eV": {"HSE06": -7.02, "screened hybrid": -7.26, "r²SCAN+rVV10": -6.68, "rev-vdW-DF2": -6.56, "r²SCAN+rVV10 with spin–orbit coupling": -6.6}, "static_screening_length_in_r²SCAN+rVV10_Å": 37.1, "carriers_trapped_by_the_perfect_sheet": {"about": "In the same cells and methods, the sheet with no defect was searched for a pair of holes or of electrons that traps itself, from joined atoms and broken bonds, and in HSE06 for a single carrier, from a few distortions. A positive depth means that they are lower trapped than in the band, and a negative one that the state is metastable. No barrier to trapping was calculated, and none of this was checked against a measurement.", "states": [{"carriers": "an electron", "structure_in_HSE06": "No bond is made or broken. The largest moment is 0.37 μB, on Pt.", "transition": "(0/-1)", "below_the_conduction_band_eV": {"HSE06": -0.29, "screened hybrid": 0.0}}, {"carriers": "a hole", "structure_in_HSE06": "No bond is made or broken. The largest moment is 0.27 μB, on S.", "transition": "(+1/0)", "above_the_valence_band_eV": {"HSE06": -0.38}}]}, "formation_energy_eV_per_formula_unit": {"HSE06": -1.43, "r²SCAN+rVV10": -1.1, "rev-vdW-DF2": -0.99}}, "formation_energy_when_neutral_eV": {"caution": "Some of these results are doubtful; see the notes after them.", "from fcc Al": {"HSE06": 1.2, "r²SCAN+rVV10": 1.27, "rev-vdW-DF2": 1.15, "r²SCAN+rVV10 in the large cell": 1.32, "r²SCAN+rVV10 in VASP": 1.26}, "notes_on_the_results": {"caution": ["At the charge 0 the same atoms were 2.1 eV lower as another defect, in HSE06, which isn't counted."]}}, "energy_released_as_the_free_neutral_atom_joins_the_sheet_eV": {"HSE06": 2.23, "r²SCAN+rVV10": 2.47, "rev-vdW-DF2": 2.2, "r²SCAN+rVV10 in the large cell": 2.42}, "charge_with_the_Fermi_level_at_mid_gap": {"HSE06": "+1 or 0", "screened hybrid": "0"}, "charges_stable_within_the_gap": {"HSE06": [1, 0, -1], "screened hybrid": [2, 1, 0, -1]}, "charge_transition_levels": [{"transition": "(+2/+1)", "caution": "Some of these results are doubtful; see the notes after them.", "from_the_vacuum_eV": {"HSE06": -7.25, "screened hybrid": -7.09, "r²SCAN+rVV10": -7.07, "rev-vdW-DF2": -7.33, "r²SCAN+rVV10 with spin–orbit coupling": -7.09, "r²SCAN+rVV10 in the large cell": -7.05, "r²SCAN+rVV10 in VASP": -7.07}, "above_the_valence_band_eV": {"HSE06": -0.23, "screened hybrid": 0.17, "r²SCAN+rVV10": -0.39, "rev-vdW-DF2": -0.77, "r²SCAN+rVV10 with spin–orbit coupling": -0.49, "r²SCAN+rVV10 in the large cell": -0.37}, "below_the_conduction_band_eV": {"HSE06": 2.92, "screened hybrid": 2.99, "r²SCAN+rVV10": 2.45, "rev-vdW-DF2": 2.53, "r²SCAN+rVV10 with spin–orbit coupling": 2.5, "r²SCAN+rVV10 in the large cell": 2.44}, "notes_on_the_results": {"caution": ["In HSE06 the perfect sheet's own level for trapped holes is deeper than this one or within 0.2 eV of it, so in this step the defect holds them little better, if at all. At the charge +2 the same atoms were 1.3 eV lower as another defect, in r²SCAN+rVV10's rough search, which isn't counted. At the charge +1 the same atoms were 1.0 eV lower as another defect, in HSE06, which isn't counted."]}}, {"transition": "(+1/0)", "caution": "Some of these results are doubtful; see the notes after them.", "from_the_vacuum_eV": {"HSE06": -5.71, "screened hybrid": -5.87, "r²SCAN+rVV10": -5.76, "rev-vdW-DF2": -5.54, "r²SCAN+rVV10 with spin–orbit coupling": -5.69, "r²SCAN+rVV10 in the large cell": -5.7, "r²SCAN+rVV10 in VASP": -5.78}, "above_the_valence_band_eV": {"HSE06": 1.31, "screened hybrid": 1.4, "r²SCAN+rVV10": 0.92, "rev-vdW-DF2": 1.02, "r²SCAN+rVV10 with spin–orbit coupling": 0.91, "r²SCAN+rVV10 in the large cell": 0.98}, "below_the_conduction_band_eV": {"HSE06": 1.38, "screened hybrid": 1.76, "r²SCAN+rVV10": 1.14, "rev-vdW-DF2": 0.74, "r²SCAN+rVV10 with spin–orbit coupling": 1.11, "r²SCAN+rVV10 in the large cell": 1.08}, "notes_on_the_results": {"caution": ["At the charge +1 the same atoms were 1.0 eV lower as another defect, in HSE06, which isn't counted. At the charge 0 the same atoms were 2.1 eV lower as another defect, in HSE06, which isn't counted."]}}, {"transition": "(0/-1)", "caution": "Some of these results are doubtful; see the notes after them.", "from_the_vacuum_eV": {"HSE06": -4.75, "screened hybrid": -4.76}, "above_the_valence_band_eV": {"HSE06": 2.27, "screened hybrid": 2.51}, "below_the_conduction_band_eV": {"HSE06": 0.42, "screened hybrid": 0.65}, "notes_on_the_results": {"caution": ["At the charge 0 the same atoms were 2.1 eV lower as another defect, in HSE06, which isn't counted. At the charge -1 the same atoms were 2.8 eV lower as another defect, in r²SCAN+rVV10's rough search, which isn't counted."]}}], "agreement_of_the_methods": "HSE06, r²SCAN+rVV10 and rev-vdW-DF2 agree on the sign of the formation energy from the elements, and span 0.12 eV, or 9% of the largest. HSE06 and screened hybrid agree on its charge at mid-gap, though a level lies close to there. From the vacuum, the 4 functionals' (+2/+1) levels span 0.26 eV, or 10% of HSE06's gap. From the vacuum, the 4 functionals' (+1/0) levels span 0.33 eV, or 12% of HSE06's gap. From the vacuum, the 2 functionals' (0/-1) levels span 0.01 eV, or 0% of HSE06's gap.", "states": [{"charge": 2, "method": "HSE06", "net_spin_μB": 1, "structure": "One Al lies 1.41 Å beyond the sheet's outer plane of atoms, in line with a site of Pt along the normal, with 3 S at 2.42 Å and 1 Pt at 2.72 Å.", "largest_moments_μB": ["Al 0.59", "S 0.06", "S 0.06", "S 0.06"], "Bader_charges_e": ["Al +1.61"], "one_electron_levels_in_the_gap_eV": {"HSE06": ["0.23: up, filled, 49% on S, 38% on Al, 13% on Pt", "2.21 (×2): up, empty, 57% on S, 36% on Pt, 7% on Al", "2.47 (×2): up, empty, 61% on S, 38% on Pt", "2.53: up, empty, 54% on S, 38% on Pt, 9% on Al", "1.52: down, empty, 43% on S, 34% on Al, 22% on Pt", "2.27 (×2): down, empty, 58% on S, 36% on Pt, 5% on Al", "2.49 (×2): down, empty, 61% on S, 38% on Pt"], "r²SCAN+rVV10 with spin–orbit coupling": ["0.13: filled", "1.09: empty", "1.46: empty", "1.50 (×2): empty", "1.55: empty", "1.71 (×2): empty", "1.75 (×2): empty", "1.87: empty", "2.01 (×2): empty"]}, "charge_correction_eV": 3.45, "nearest_atoms": ["Al 0.00 0.00 2.68", "S 1.73 -1.00 1.31", "S -1.73 -1.00 1.31", "S 0.00 2.00 1.31", "Pt 0.00 0.00 -0.05"], "next_states_found": [{"higher_by_eV": {"HSE06": 0.13}, "net_spin_μB": 1, "structure": "One Al lies 1.30 Å beyond the sheet's outer plane of atoms, in line with a site of S on the sheet's far side along the normal, with 3 S at 2.36 Å."}]}, {"charge": 1, "method": "HSE06", "net_spin_μB": 0, "structure": "One Al lies 1.91 Å beyond the sheet's outer plane of atoms, in line with a site of Pt along the normal, with 3 S at 2.77 Å and 1 Pt at 3.16 Å.", "Bader_charges_e": ["Al +0.91"], "one_electron_levels_in_the_gap_eV": {"HSE06": ["0.24: filled, 54% on S, 33% on Al, 14% on Pt", "2.53 (×2): empty, 58% on S, 36% on Pt, 7% on Al", "2.65: empty, 54% on S, 38% on Pt, 8% on Al"], "r²SCAN+rVV10 with spin–orbit coupling": ["0.29 (×2): filled", "1.78 (×4): empty", "1.94 (×2): empty", "2.00 (×2): empty"]}, "charge_correction_eV": 0.93, "nearest_atoms": ["Al 0.00 0.00 3.16", "S 0.00 2.02 1.26", "S 1.76 -1.02 1.27", "S -1.75 -1.02 1.26", "Pt 0.00 0.00 0.00"], "next_states_found": [{"higher_by_eV": {"HSE06": 0.12}, "net_spin_μB": 0, "structure": "One Al lies 1.83 Å beyond the sheet's outer plane of atoms, in line with a site of S on the sheet's far side along the normal, with 3 S at 2.73 Å."}]}, {"charge": 0, "method": "HSE06", "net_spin_μB": 1, "structure": "One S lies 0.57 Å outwards and 0.81 Å sideways from a site of S, with 1 Al at 2.19 Å and 2 Pt at 2.40 and 2.46 Å. From it, that site's other neighbours are 1 Pt at 3.60 Å. One Al lies 0.33 Å beyond the sheet's outer plane of atoms, in a hollow, with 3 S at 2.19, 2.26 and 2.36 Å and 3 Pt at 2.34, 2.66 and 3.03 Å. Of the host's atoms, these have drawn apart: Pt–S from 2.38 to 3.04 Å. The sheet bends by 0.3 Å across the cell.", "largest_moments_μB": ["Pt 0.40", "S 0.36"], "Bader_charges_e": ["S -0.78", "Al +2.27"], "one_electron_levels_in_the_gap_eV": {"HSE06": ["0.71: up, filled, 68% on S, 27% on Pt", "2.53: up, empty, 56% on S, 37% on Pt, 7% on Al", "2.61: up, empty, 60% on S, 39% on Pt", "0.71: down, filled, 68% on S, 27% on Pt", "2.59: down, empty, 60% on S, 39% on Pt"], "r²SCAN+rVV10 with spin–orbit coupling": ["0.69 (×2): filled", "1.83: empty", "1.87: empty", "1.90: empty"]}, "nearest_atoms": ["S 0.50 -0.96 2.02", "Al -0.50 0.96 1.77", "Pt 1.71 0.44 0.39", "S 1.25 2.39 1.83", "Pt -0.08 -2.56 0.31", "Pt -2.09 0.61 0.09", "S -2.08 2.68 1.45", "S -0.11 1.46 -0.88", "S -1.80 -1.45 -0.90", "S 1.66 -1.50 -0.93", "S 1.72 -3.67 1.40", "Pt -0.19 3.57 0.25", "S 3.56 -0.54 1.44", "S -1.94 -3.56 1.40", "S -3.82 -0.42 1.26"], "next_states_found": [{"higher_by_eV": {"HSE06": 0.32}, "net_spin_μB": 1, "structure": "One Al lies 0.90 Å beyond the sheet's outer plane of atoms, with 3 S at 2.27 and 2.47 (×2) Å and 1 Pt at 2.40 Å. Of the host's atoms, these have drawn apart: Pt–S from 2.38 to 3.41 Å. The sheet bends by 0.2 Å across the cell."}, {"higher_by_eV": {"HSE06": 0.5}, "net_spin_μB": 1, "structure": "One Al lies 1.85 Å beyond the sheet's outer plane of atoms, in line with a site of Pt along the normal, with 2 S at 2.49 and 2.66 Å and 1 Pt at 3.08 Å."}]}, {"charge": -1, "method": "HSE06", "net_spin_μB": 0, "structure": "One S lies 0.59 Å outwards and 0.79 Å sideways from a site of S, with 1 Al at 2.19 Å and 2 Pt at 2.40 and 2.49 Å. From it, that site's other neighbours are 1 Pt at 3.58 Å. One Al lies 0.36 Å beyond the sheet's outer plane of atoms, in a hollow, with 3 S at 2.19, 2.25 and 2.36 Å and 3 Pt at 2.34, 2.66 and 3.04 Å. Of the host's atoms, these have drawn apart: Pt–S from 2.38 to 2.90 Å and Pt–S from 2.38 to 3.02 Å. The sheet bends by 0.3 Å across the cell.", "Bader_charges_e": ["S -0.82", "Al +2.24"], "one_electron_levels_in_the_gap_eV": {"HSE06": ["0.64: filled, 68% on S, 27% on Pt", "2.46: empty, 56% on S, 37% on Pt, 7% on Al", "2.58: empty, 60% on S, 39% on Pt"]}, "charge_correction_eV": 0.75, "nearest_atoms": ["S 0.49 -0.97 2.07", "Al -0.49 0.97 1.83", "Pt 1.71 0.45 0.43", "S 1.26 2.39 1.86", "Pt -0.07 -2.55 0.34", "Pt -2.07 0.62 0.13", "S -2.09 2.67 1.49", "S -0.10 1.46 -0.84", "S -1.78 -1.44 -0.88", "S 1.68 -1.49 -0.90", "S 1.73 -3.66 1.44", "Pt -0.18 3.57 0.29", "S 3.58 -0.52 1.46", "S -1.93 -3.54 1.43", "S -3.81 -0.42 1.29"], "next_states_found": [{"higher_by_eV": {"HSE06": 0.46}, "net_spin_μB": 0, "structure": "One Al lies 1.29 Å beyond the sheet's outer plane of atoms, bridging two atoms, with 1 S at 2.39 Å and 1 Pt at 2.58 Å. Of the host's atoms, these have drawn apart: Pt–S from 2.38 to 2.83 Å and Pt–S from 2.38 to 3.23 Å. The sheet bends by 0.2 Å across the cell."}]}], "lowest_neutral_shapes_of_the_search": [{"method": "r²SCAN+rVV10, roughly, in the small cell", "above_the_lowest_eV": 0.0, "net_spin_μB": 1, "structure": "One S lies 0.56 Å outwards and 0.79 Å sideways from a site of S, with 1 Al at 2.19 Å and 2 Pt at 2.41 and 2.50 Å. From it, that site's other neighbours are 1 Pt at 3.57 Å. One Al lies 0.31 Å beyond the sheet's outer plane of atoms, in a hollow, with 3 S at 2.19, 2.27 and 2.32 Å and 3 Pt at 2.36, 2.65 and 3.00 Å. Of the host's atoms, these have drawn apart: Pt–S from 2.39 to 2.96 Å."}, {"method": "r²SCAN+rVV10, roughly, in the small cell", "above_the_lowest_eV": 0.1, "net_spin_μB": 1, "structure": "One Al lies 0.82 Å beyond the sheet's outer plane of atoms, in a hollow, with 3 S at 2.26 and 2.41 (×2) Å and 1 Pt at 2.40 Å. Of the host's atoms, these have drawn apart: Pt–S from 2.39 to 3.42 Å."}, {"method": "r²SCAN+rVV10, roughly, in the small cell", "above_the_lowest_eV": 0.28, "net_spin_μB": 1, "structure": "One Al lies 1.49 Å beyond the sheet's outer plane of atoms, in line with a site of Pt along the normal, with 3 S at 2.47 and 2.60 (×2) Å and 1 Pt at 2.79 Å."}, {"method": "r²SCAN+rVV10, roughly, in the small cell", "above_the_lowest_eV": 0.32, "net_spin_μB": 1, "structure": "One Al lies 1.68 Å beyond the sheet's outer plane of atoms, in line with a site of Pt along the normal, with 2 S at 2.50 and 2.59 Å and 1 Pt at 2.94 Å."}], "the_same_neutral_atoms_as_another_defect": {"lower_by_eV": {"HSE06": 2.1, "r²SCAN+rVV10": 2.19}, "method": "HSE06", "net_spin_μB": 1, "structure": "One Pt lies 1.60 Å along the normal and 0.21 Å sideways from a site of Pt, with 3 S at 2.29 (×2) and 2.35 Å and 1 Al at 2.35 Å. From it, that site's other neighbours are 3 S at 3.55 and 3.76 (×2) Å. One Al lies 0.74 Å along the normal from a site of Pt, with 3 S at 2.27 Å and 1 Pt at 2.35 Å."}, "run_times": ["r²SCAN+rVV10 single point in our DFT code (36 atoms): 13 s on 4 vCPUs (AMD EPYC).", "r²SCAN+rVV10 rough relaxations of the search, up to eight in turn, in our DFT code, 20 runs (37 atoms): 27 to 4,599 s each on 4 vCPUs (AMD EPYC, Intel Xeon).", "relaxations with a learned potential, and not DFT (37 atoms): 22 s on one shared H100.", "relaxations with the learned potential PET-MAD, and not DFT (37 atoms): 54 s on 16 vCPUs (Intel Xeon).", "r²SCAN+rVV10 single point in our DFT code, 6 runs (75 to 76 atoms): 23 to 92 s each on 16 vCPUs (AMD EPYC, AMD EPYC 9755, Intel Xeon).", "r²SCAN+rVV10 relaxation in our DFT code, 18 runs (76 atoms): 49 to 378 s each on 16 vCPUs (AMD EPYC, AMD EPYC 9755, Intel Xeon).", "HSE06 single point in our DFT code (75 atoms): 12 s on one H200.", "HSE06 relaxation in our DFT code, 10 runs (76 atoms): 77 to 366 s each on 16 vCPUs (AMD EPYC, AMD EPYC 9755, Intel Xeon).", "HSE06 relaxation in our DFT code, 6 runs (76 atoms): 9 to 12 s each on one H200.", "r²SCAN+rVV10 search for a lower electronic state in our DFT code, 6 runs (76 atoms): 82 to 478 s each on 16 vCPUs (AMD EPYC, AMD EPYC 9755, Intel Xeon).", "HSE06 search for a lower electronic state in our DFT code (76 atoms): 17 s on one H200.", "HSE06 search for a lower electronic state in our DFT code, 3 runs (76 atoms): 604 to 1,449 s each on 16 vCPUs (AMD EPYC, AMD EPYC 9755).", "screened hybrid single point in our DFT code (75 atoms): 20 s on one H200.", "screened hybrid single point with a search for a lower electronic state in our DFT code, 4 runs (76 atoms): 381 to 2,743 s each on 32 vCPUs (AMD EPYC, Intel Xeon).", "rev-vdW-DF2 single point in our DFT code (75 atoms): 12 s on 16 vCPUs (AMD EPYC).", "rev-vdW-DF2 relaxation with a search for a lower electronic state in our DFT code, 4 runs (76 atoms): 56 to 140 s each on 16 vCPUs (AMD EPYC, Intel Xeon, Intel Xeon 6975P-C).", "r²SCAN+rVV10 spin–orbit single point in our DFT code (75 atoms): 12 s on one H200.", "r²SCAN+rVV10 spin–orbit single point with a search for a lower electronic state in our DFT code, 4 runs (76 atoms): 188 to 297 s each on 32 vCPUs (Intel Xeon).", "r²SCAN+rVV10 single point in our DFT code (192 atoms): 13 s on one H200.", "r²SCAN+rVV10 relaxation in our DFT code, 4 runs (193 atoms): 130 to 646 s each on 32 vCPUs (Intel Xeon).", "HSE06 search for a lower electronic state in our DFT code (76 atoms): 486 s on 32 vCPUs (Intel Xeon)."]}